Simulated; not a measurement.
{"formula": "NaBa4Sb3O", "space_group": "I4/mcm", "property": "relaxed structure and formation energy", "method": {"name": "r²SCAN+rVV10", "program": "dft"}, "notes": ["A learned potential took the relaxation's first steps, and DFT finished it. No distortion of lower symmetry was looked for, except any that an order of spins or orbitals brings, so the crystal may be unstable against one.", "The values with spin–orbit coupling rest on a further run, with no atom moved. All the others leave it out.", "The hull is built from a list of measured and predicted phases of these elements, in the same method. Most of those were relaxed by a learned potential and then loosely by DFT, which in a few left the potential's cell as it was.", "A label such as Sb1 counts that element's sites, in the structure's order.", "The formation energy is relative to bcc Na, bcc Ba, rhombohedral Sb and O₂ molecules.", "Our list of phases has no other structure of this formula, so none was compared.", "Without spin–orbit coupling, a narrow gap in r²SCAN+rVV10 of a compound of Sb, Te, Hg or Tl can be too wide as well as too narrow."], "structure": {"cell": {"a": 8.604, "c": 16.823}, "sites": [["Na", "4c", 0, 0, 0], ["Ba", "16l", 0.1612, 0.6612, 0.1538], ["Sb", "4a", 0, 0, 0.25], ["Sb", "8h", 0.3803, 0.8803, 0], ["O", "4b", 0, 0.5, 0.25]], "relaxed_in": "r²SCAN+rVV10", "before_relaxation": {"source": "a guess, made by putting other elements into another crystal's structure, and relaxing or resizing it with learned potentials", "space_group": "I4/mcm", "cell": {"a": 8.638, "c": 16.836}, "sites": [["Na", "4c", 0, 0, 0], ["Ba", "16l", 0.1602, 0.6602, 0.1541], ["Sb", "4a", 0, 0, 0.25], ["Sb", "8h", 0.38, 0.88, 0], ["O", "4b", 0, 0.5, 0.25]]}}, "values": {"formation_energy_eV_per_atom": -1.564, "energy_above_hull_meV_per_atom": 0, "cohesive_energy_eV_per_atom": 3.93, "band_gap_eV": 0.89, "gap_is_direct": false, "least_direct_gap_eV": 1.22, "density_g_per_cm3": 5.09, "volume_Å3_per_atom": 34.6, "magnetic_order": "none", "formation_energy_with_spin_orbit_eV_per_atom": -1.566, "band_gap_with_spin_orbit_eV": 0.86, "least_direct_gap_with_spin_orbit_eV": 1.18, "dimensions_of_bonding": 3, "is_polar": false, "nearest_neighbours_Å": {"Ba–O": 2.54, "Sb–Sb": 2.91, "Na–Sb": 3.43, "Ba–Sb": 3.56}, "neighbours": {"Na": "4 Sb at 3.43 Å and 8 Ba at 4.14 Å", "Ba": "1 O at 2.54 Å, 5 Sb (2 at 3.56, 2 at 3.61 and 1 at 3.72 Å), 2 Ba at 3.89 and 3.92 Å and 2 Na at 4.14 Å", "Sb1": "8 Ba at 3.61 Å", "Sb2": "1 Sb at 2.91 Å, 2 Na at 3.43 Å and 6 Ba (4 at 3.56 and 2 at 3.72 Å)", "O": "4 Ba at 2.54 Å [OBa₄ tetrahedron, angles 101 to 114°]"}, "lowest_mixture_of_other_formulas": [{"formula": "Ba3Sb2O", "space_group": "Pbam", "share_of_atoms": 0.667, "formation_energy_eV_per_atom": -1.786, "structure_is_from": "the Materials Project"}, {"formula": "NaBaSb", "space_group": "P-62m", "share_of_atoms": 0.333, "formation_energy_eV_per_atom": -1.067, "structure_is_by_analogy": true}], "energy_above_that_mixture_meV_per_atom": -17}, "notes_on_the_results": {"notes": ["The relaxed crystal is itself among the listed phases, one built by analogy with a form of RbBa₄Sb₃O.", "No moments survive from a start with parallel spins.", "The band gap is indirect, from Γ to a point near k = (0.29, 0.26, 0.08). At their nearest, the two edges' k-points lie 0.28 Å⁻¹ apart. The least direct gap lies at a point near k = (0.17, 0.17, 1). Here k is in the reciprocal axes of the conventional cell."], "on_the_method": {"known_error": "On compounds with a large volume per atom in our tests, it missed measured formation enthalpies by 0.06 eV per atom and volumes by 1.7% on average. Its competing phases and elements may have used any of our builds. Put on one zero, their energies agreed within 0.13 meV per atom in nine of ten, but about one magnetic run in fifty ended in another state."}}, "run_times": {"relaxation_and_ground_state": ["The learned potential PET-MAD, first guess at the structure, which DFT may not use (18 atoms): 8 s on 4 vCPUs (Intel Xeon).", "r²SCAN+rVV10 single point, 3 runs (18 atoms): from 11 s (16 k-points) to 31 s (16 k-points, spin-polarised) on 4 vCPUs (Intel Xeon), summing to 64 s.", "r²SCAN+rVV10 relaxation (18 atoms, 32 k-points, 5 steps): 10 s on 16 vCPUs (Intel Xeon).", "r²SCAN+rVV10 single point with band energies, 3 runs (18 atoms, 36 k-points): from 6 s (bands at 15 k-points) to 17 s (bands at 35 k-points) on 16 vCPUs, summing to 39 s.", "r²SCAN+rVV10+SOC single point with band energies (18 atoms, 16 k-points, bands at 11 k-points): 25 s on 16 vCPUs (Intel Xeon).", "Together these used 25 vCPU-minutes."]}}